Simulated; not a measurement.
{"formula": "Zn2OS", "space_group": "I-42d", "property": "elastic stiffness", "method": {"name": "r²SCAN, from the stresses under strains of about 1% with the atoms relaxed, at 0 K", "program": "dft", "known_error": "In our tests of r²SCAN on semiconductors and insulators without moments, the bulk modulus was typically 6% from the measured one (167 crystals), and the shear modulus 4%, mostly too high (57)."}, "notes": ["The constants are the independent ones, in Voigt's notation, with x along a and y in the plane of a and b.", "The first three moduli are a polycrystal's, as Hill's means of Reuss's and Voigt's bounds, and they give the sound speeds and the Debye temperature. The hydrostatic bulk modulus is a single crystal's, in the limit of zero pressure. The minimum conductivity is Cahill's estimate of what vibrations alone would carry in the same solid fully disordered, at high temperature, and isn't the crystal's.", "An elastically stable crystal can still have unstable vibrations.", "The remaining notes are on the crystal's structure and ground state.", "The gap of an oxide of Zn, Cd, In or tetravalent Sn in r²SCAN is often half the real one."], "structure": {"cell": {"a": 4.958, "c": 9.901}, "sites": [["Zn", "8d", 0.1943, 0.25, 0.125], ["O", "4a", 0, 0, 0], ["S", "4b", 0, 0, 0.5]], "relaxed_in": "r²SCAN", "starting_structure": "a calculated one from the Open Quantum Materials Database"}, "values": {"bulk_modulus_GPa": 108, "shear_modulus_GPa": 38.9, "young_modulus_GPa": 104, "poisson_ratio": 0.34, "elastically_stable": true, "elastic_constants_GPa": {"C11": 134, "C12": 92.8, "C13": 94.7, "C33": 141, "C44": 61.6, "C66": 52.4}, "density_g_per_cm3": 4.88, "hydrostatic_bulk_modulus_GPa": 108, "bulk_modulus_bounds_GPa": [108, 108], "shear_modulus_bounds_GPa": [34.2, 43.6], "universal_anisotropy_index": 1.4, "bulk_over_shear_modulus": 2.78, "young_moduli_along_x_y_z_GPa": [58.3, 58.3, 62.1], "linear_compressibilities_along_x_y_z_per_TPa": [3.3, 3.3, 2.65], "longitudinal_sound_speed_km_per_s": 5.73, "transverse_sound_speed_km_per_s": 2.82, "mean_sound_speed_km_per_s": 3.17, "debye_temperature_K": 381, "minimum_lattice_thermal_conductivity_W_per_m_K": 1.0}, "ground_state": {"method": "r²SCAN", "program": "dft", "energy_above_hull_meV_per_atom": 65, "magnetic_order": "none"}, "run_times": {"this_property": ["r²SCAN relaxation in a fixed cell for the elastic constants, 4 runs (8 atoms, 128 k-points, 4 steps): 9 to 21 s each on 4 vCPUs, summing to 66 s."]}}